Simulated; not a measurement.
{"defect": "interstitial H", "place": "1.6 Å into the amorphous La₂O₃ from interface 2, amorphous La₂O₃ over amorphous SiO₂", "stack": "amorphous La₂O₃ on amorphous SiO₂", "series": ["interstitial H in a stack of amorphous La₂O₃ on amorphous SiO₂, by its depth at interface 2, amorphous La₂O₃ over amorphous SiO₂"], "model": "The clean cell has 195 atoms and is 11.0 × 11.0 Å in the plane. It repeats 13 Å of amorphous La₂O₃ and 13 Å of amorphous SiO₂, with no vacuum. The periodic stack has 13 Å of amorphous La₂O₃ and 13 Å of amorphous SiO₂, with two abrupt interfaces and no hydrogen. Both glasses were melted and quenched together, with walls to keep their cations from mixing, on the learned potential NEP89, and then annealed on the learned potential PET-MAD, while a restraint kept the layers from polarising along the normal. This one was chosen from 8 that r²SCAN relaxed, by their energies, gaps, built-in fields and odd coordinations. r²SCAN aged it by keeping whichever of 280 local disturbances lowered it, and relaxed its atoms and its period at a fixed area. It is one model of many possible local structures.", "method": "Plane-wave PAW DFT in our DFT code, with waves that fade out about a cutoff of 510 eV and end at 561, the one k-point (¼, ¼, ¼) and 0.01 eV of Gaussian smearing. The meta-GGA r²SCAN and the screened hybrid HSE06 each relaxed all the atoms, at a fixed lattice. The learned potential PET-MAD, which knows no charge, relaxed 72 starts near this site and proposed 24 forms. Rough neutral single points, and then the relaxed states' orbitals, suggested which charges could be stable with the Fermi level between about -1.6 and 5.3 eV on HSE06's scale below. No charge past ±4 was tried, nor past ±2 in a cell that differs from the clean one only by an O atom or an added H. r²SCAN relaxed the likeliest forms, and some that were built by rule, with the charge +1, 0, −1 or −2. In each charge that it held, it also relaxed any new form among the lowest two that another learned potential found from those forms and 32 or more distortions. That search had two rounds, whose starts and forms are counted together, repeats included. The second had more and other distortions, and handed up to twice as many forms to r²SCAN. HSE06 relaxed the lowest of them and further starts, with the charge +1, 0 or −1. Each charge's lowest state was then solved again, in every functional, with a free spin and a search for lower electronic states. A charge counts only if it stays at the defect. Its periodic images are removed by this study's own solution of Komsa and Pasquarello's model, with a Gaussian charge and a fitted dipole between layers of calculated permittivity, lined up at the far atoms. As a check, HSE06 relaxed each state again in a cell of twice the area, without that search. A layer's band edges are calculated apart, in the same functional on a k-mesh, and lined up by the potential at its inner atoms. They are the bulk material's, and lack a thin layer's confinement, though a monolayer's are those of the lone sheet. A crystal's have r²SCAN's shift from spin–orbit coupling, which nothing else has, and a glass's lie in the tails of its bands. No energy has vibrations or temperature.", "known_errors": "Against 10 measured levels of dangling bonds at Si and SiC under SiO₂, HSE06 was 0.58 eV off on average (28% of the gap). That failed our check, as it did no better between like cases than predicting no change. On Si its +1/0 levels were on average 0.31 eV too low (28%), and its 0/−1 levels 0.13 eV too high (12%). On SiC those of a C adatom over a second-layer C, which may not be the measured centre, were 2.01 eV too high (62%). Against 46 measured levels of main-group defects in bulk crystals, placed in the middle of such stacks' channels, HSE06 gave a value for 43, and was 0.13 eV off on average (7% of the gap). That missed our marks, but beat predicting no change between like cases. Against 24 measured levels of transition metals placed likewise, HSE06 was 0.18 eV off on average (13% of the gap). That passed our check. Against 9 measured levels in insulators, which are less surely assigned, HSE06 gave a value for 7, and was 0.54 eV off on average (8% of the insulator's calculated gap), mostly too low. That missed our marks, but beat predicting no change between like cases. Against 36 measured valence offsets at insulators, HSE06 was 0.73 eV off on average (36% of their size), mostly too low. That missed our marks, but beat predicting no change between like cases. HSE06's isotropic hyperfine couplings were a median of 22% from 9 measured ones. That missed our marks, but beat predicting no change between like cases. A 4×4 k-mesh moved r²SCAN's formation energies of seven defects by up to 0.03 eV (about 1%) in a stack on Si that is 12 Å wide, and a Si vacancy's by 0.18 eV (about 5%) in one of 11 Å. The search for forms had one round unless the method says two, and it can miss a lower one, above all in a glass. After one round, a harder search put some charge over 0.1 eV lower in r²SCAN in 18 of 70 random defects, by 0.55 eV on average (19% of those formation energies) and up to 1.3. After two, a third round did so in 8 of 50 others, by 0.47 eV on average (23% of those formation energies) and up to 1.0. A state with fewer than two unpaired electrons had our DFT code's light search for lower electronic states, and its standard one lowered none of 180 such states. In 139 defects, VASP's r²SCAN levels on the same structures differed by 0.02 eV on average (0.8% of the first layer's HSE06 gap).", "notes": ["In HSE06 these atoms have left their sites in the clean stack, by up to 1.5 Å: in charge −1, O41. The energies and levels of such a charge include that rearrangement.", "In charge 0 and −1 the atoms ended in different forms in HSE06 and r²SCAN, so part of their difference is one of structure.", "In HSE06's charge 0 the H is no atom or hydride, but still a proton on an anion, and each electron beyond charge +1 lies on the stack's own atoms beside it.", "In HSE06's charge −1 the atoms that have moved or rebonded reach nearly or right across the cell, so that form may need its own periodic images. ", "In charge −1 it lies 4.0 Å into the amorphous La₂O₃ from interface 2, amorphous La₂O₃ over amorphous SiO₂."], "conventions": "Edges, levels and orbitals count from each functional's own valence edge of amorphous La₂O₃, where that layer comes nearest to the defect. A formation energy has the Fermi level there, and exchanges atoms with H₂ molecules. Atoms keep their numbers in the clean stack. The near atoms' places count from the defect's centre, with z across the layers. Each is at its periodic image nearest that, so a bond may cross the cell's edge. An IAO charge is an atom's charge in our DFT code's intrinsic atomic orbitals. A distortion includes any shift of whole layers against each other, which so small a cell can exaggerate.", "band_edges_eV": {"HSE06": {"amorphous La₂O₃": {"valence": 0.0, "conduction": 4.72}, "amorphous SiO₂": {"valence": -2.14, "conduction": 5.33}}, "HISS": {"amorphous La₂O₃": {"valence": 0.0, "conduction": 5.35}, "amorphous SiO₂": {"valence": -2.43, "conduction": 6.11}}, "TASK": {"amorphous La₂O₃": {"valence": 0.0, "conduction": 4.85}, "amorphous SiO₂": {"valence": -2.21, "conduction": 6.29}}, "r²SCAN": {"amorphous La₂O₃": {"valence": 0.0, "conduction": 3.73}, "amorphous SiO₂": {"valence": -2.01, "conduction": 4.35}}}, "lowest held charges as the Fermi level rises through the gap of amorphous La₂O₃": {"HSE06": ["+1", "−1"], "HISS": ["+1", "−1"], "TASK": ["+1", "−1"], "r²SCAN": ["+1", "−1"]}, "charge_transition_levels": [{"charges": "+1/0", "eV": {"HSE06": 4.18, "HISS": 4.7, "TASK": 3.9, "r²SCAN": 3.77}, "against amorphous La₂O₃": {"in the gap": ["HSE06", "HISS", "TASK"], "over the conduction edge": ["r²SCAN"]}, "in_HSE06": {"both_charges_can_be_the_lowest": false, "from the edges of amorphous La₂O₃, eV": {"over_valence": 4.18, "under_conduction": 0.55}, "from the edges of amorphous SiO₂, eV": {"over_valence": 6.31, "under_conduction": 1.16}, "at the fixed atoms of charge 0": {"vertical_level_eV": 3.12, "relaxation_energy_eV": 1.05}, "eV in a cell of twice the area": 4.16}}, {"charges": "+1/−1", "eV": {"HSE06": 3.21, "HISS": 3.72, "TASK": 2.74, "r²SCAN": 2.46}, "against amorphous La₂O₃": {"in the gap": ["HSE06", "HISS", "TASK", "r²SCAN"]}, "in_HSE06": {"both_charges_can_be_the_lowest": true, "mass_weighted_distortion_angstrom_root_u": 23.2, "note": "The two charges differ in their bonds, so the distortion and any relaxation energy include that rebonding, which may have a barrier.", "from the edges of amorphous La₂O₃, eV": {"over_valence": 3.21, "under_conduction": 1.52}, "from the edges of amorphous SiO₂, eV": {"over_valence": 5.35, "under_conduction": 2.13}}}, {"charges": "0/−1", "eV": {"HSE06": 2.24, "HISS": 2.75, "TASK": 1.59, "r²SCAN": 1.15}, "against amorphous La₂O₃": {"in the gap": ["HSE06", "HISS", "TASK", "r²SCAN"]}, "in_HSE06": {"both_charges_can_be_the_lowest": false, "mass_weighted_distortion_angstrom_root_u": 22.1, "note": "The two charges differ in their bonds, so the distortion and any relaxation energy include that rebonding, which may have a barrier.", "from the edges of amorphous La₂O₃, eV": {"over_valence": 2.24, "under_conduction": 2.48}, "from the edges of amorphous SiO₂, eV": {"over_valence": 4.38, "under_conduction": 3.09}, "at the fixed atoms of charge −1": {"vertical_level_eV": -0.35, "relaxation_energy_eV": 2.59}}}], "U = E(q+1) + E(q−1) − 2E(q), in eV, by q": {"0": {"HSE06": -1.94, "HISS": -1.94, "TASK": -2.32, "r²SCAN": -2.63}}, "charge_states": [{"charge": "+1", "formation_energy_eV": {"HSE06": -3.39, "HISS": -3.94, "r²SCAN": -2.6}, "in_HSE06": {"net_spin_moment_mu_B": 0, "atoms": [{"atom": "H196", "bonds_angstrom": {"O137": 0.968, "La6": 2.775}, "bond_angles_degrees": [90.2], "iao_charge": 0.36}], "new_bonds_angstrom": {"La6–O176": 2.72, "La6–H196": 2.77, "O137–H196": 0.97}, "largest_move_of_a_host_atom_angstrom": {"within 5 Å": 0.42, "beyond": 0.17}, "included_correction_for_periodic_images_eV": 0.02, "near_atoms_angstrom": {"H196": [-0.16, -0.04, -0.05], "O137": [-0.67, -0.31, 0.73], "O53": [1.54, -0.7, -1.23], "O191": [-1.2, 0.57, -2.22], "O189": [-0.42, 2.64, -0.73], "La6": [0.15, -2.7, -0.78], "La22": [-0.29, 2.33, 1.77], "La16": [0.98, -1.25, 2.63], "Si122": [-1.54, 2.08, -1.73], "Si112": [1.96, -0.04, -2.64], "O76": [1.69, -2.74, 0.99], "La29": [-3.23, 0.31, 0.88], "O57": [1.58, 1.48, -2.79], "O195": [1.01, 0.98, 3.25], "La30": [1.97, 3.02, -1.1], "O170": [-2.99, 2.08, -1.02], "O58": [-2.4, 1.41, 2.73]}}, "change of HSE06's formation energy in a cell of twice the area, eV": 0.03, "higher_forms_without_the_electronic_search": {"r²SCAN": [{"eV_higher": 0.7, "net_spin_moment_mu_B": 0, "new_bonds_angstrom": {"La32–O86": 3.0, "La32–H196": 2.48, "O139–H196": 0.98}}, {"eV_higher": 1.54, "net_spin_moment_mu_B": 0, "new_bonds_angstrom": {"La9–O49": 2.84, "La9–O143": 3.06, "La9–H196": 2.51, "La32–O86": 3.08, "O51–H196": 0.99}, "broken_bonds_angstrom": {"La30–O51": 3.38}}]}}, {"charge": "0", "formation_energy_eV": {"HSE06": 0.79, "HISS": 0.75, "r²SCAN": 1.17}, "in_HSE06": {"net_spin_moment_mu_B": 1, "atoms": [{"atom": "H196", "bonds_angstrom": {"O137": 0.971, "La6": 2.75}, "bond_angles_degrees": [92.9], "iao_charge": 0.36}, {"atom": "La29", "bonds_angstrom": {"O71": 2.319, "O58": 2.398, "O75": 2.408, "O170": 2.642, "O137": 2.665, "O194": 2.957}, "iao_charge": 0.98, "iao_charge_in_the_clean_stack": 1.1}, {"atom": "La2", "bonds_angstrom": {"O41": 2.266, "O139": 2.423, "O193": 2.465, "O39": 2.493, "O71": 2.516}, "iao_charge": 0.95, "iao_charge_in_the_clean_stack": 1.09}], "new_bonds_angstrom": {"La6–O176": 2.84, "La6–H196": 2.75, "O137–H196": 0.97}, "largest_move_of_a_host_atom_angstrom": {"within 5 Å": 0.55, "beyond": 0.27}, "hirshfeld_spins": {"La29": 0.32, "La2": 0.28, "La6": 0.12}, "hyperfine_couplings_MHz": [{"atom": "La29", "isotope": "La-139", "isotropic": 384.2, "principal_values": [357.6, 364.7, 430.4]}, {"atom": "La2", "isotope": "La-139", "isotropic": 366.1, "principal_values": [339.5, 343.1, 415.6]}, {"atom": "La6", "isotope": "La-139", "isotropic": 65.4, "principal_values": [56.3, 57.5, 82.3]}, {"atom": "O194", "isotope": "O-17", "isotropic": -14.3, "principal_values": [-16.8, -13.1, -12.9]}], "localised_orbitals": [{"eV": 3.66, "spin": "up", "filling": 1.0, "share_on_the_near_atoms": 0.43, "largest_shares": {"La29": 0.27, "La2": 0.23, "La6": 0.07, "O39": 0.07}}], "included_correction_for_periodic_images_eV": 0.0, "near_atoms_angstrom": {"H196": [0.0, 0.0, 0.0], "O137": [-0.52, -0.17, 0.8], "O53": [1.48, -0.68, -1.24], "O191": [-1.25, 0.56, -2.22], "La6": [0.03, -2.66, -0.71], "O189": [-0.42, 2.65, -0.73], "La22": [-0.26, 2.33, 1.76], "La16": [1.03, -1.22, 2.63], "Si122": [-1.56, 2.08, -1.72], "Si112": [1.9, -0.01, -2.64], "La29": [-3.15, 0.24, 0.87], "O76": [1.66, -2.72, 1.0], "O57": [1.52, 1.51, -2.8], "O195": [1.2, 1.07, 3.21], "O170": [-2.99, 2.11, -0.99], "La30": [1.96, 3.06, -1.11], "O58": [-2.27, 1.32, 2.82], "O39": [-1.43, -3.94, 0.68], "O71": [-3.97, -1.21, 2.48], "O194": [-4.78, -0.59, -1.45], "La2": [-3.8, -3.37, 1.2], "O75": [-5.02, 1.76, 0.89], "O139": [4.8, -3.02, 1.33], "O41": [-3.25, -4.47, 3.1], "O193": [-4.19, -5.46, -0.04]}}, "change of HSE06's formation energy in a cell of twice the area, eV": 0.01, "higher_forms_without_the_electronic_search": {"HSE06": [{"eV_higher": 0.44, "net_spin_moment_mu_B": 1, "new_bonds_angstrom": {"La32–O86": 2.96, "La32–H196": 2.5, "O139–H196": 0.98}, "broken_bonds_angstrom": {"La16–O87": 3.29, "La33–O58": 3.41}}], "r²SCAN": [{"eV_higher": 0.05, "net_spin_moment_mu_B": 1, "new_bonds_angstrom": {"La32–O86": 2.93, "La32–H196": 2.48, "O139–H196": 0.99}}, {"eV_higher": 1.01, "net_spin_moment_mu_B": 1, "new_bonds_angstrom": {"La2–H196": 2.79, "La29–H196": 2.47, "La32–H196": 2.76, "La35–H196": 2.66}}]}}, {"charge": "−1", "formation_energy_eV": {"HSE06": 3.03, "HISS": 3.5, "r²SCAN": 2.32}, "in_HSE06": {"net_spin_moment_mu_B": 0, "atoms": [{"atom": "H196", "bonds_angstrom": {"La2": 2.241, "La23": 2.317, "La14": 2.355, "La33": 2.414}, "bond_angles_degrees": [104.3, 107.9, 107.9, 108.4, 111.0, 116.9], "iao_charge": -0.19}, {"atom": "La13", "bonds_angstrom": {"O66": 2.357, "O55": 2.364, "O132": 2.498, "O39": 2.509, "O128": 2.589, "O76": 2.719, "O176": 2.854}, "iao_charge": 1.19, "iao_charge_in_the_clean_stack": 1.2}, {"atom": "O41", "bonds_angstrom": {"La2": 2.284, "La23": 2.371, "La28": 2.446}, "bond_angles_degrees": [103.1, 105.1, 150.5], "iao_charge": -0.72, "iao_charge_in_the_clean_stack": -0.7}, {"atom": "La14", "bonds_angstrom": {"O81": 2.235, "O66": 2.287, "H196": 2.355, "O139": 2.365, "O51": 2.536, "O79": 2.607}, "iao_charge": 1.01, "iao_charge_in_the_clean_stack": 1.11}, {"atom": "O76", "bonds_angstrom": {"La16": 2.315, "La6": 2.353, "La32": 2.466, "La13": 2.719}, "bond_angles_degrees": [95.1, 98.1, 100.4, 101.8, 104.5, 149.4], "iao_charge": -0.69, "iao_charge_in_the_clean_stack": -0.69}, {"atom": "La23", "bonds_angstrom": {"O73": 2.283, "H196": 2.317, "O79": 2.337, "O41": 2.371, "O85": 2.406, "O146": 2.674}, "iao_charge": 1.0, "iao_charge_in_the_clean_stack": 1.1}, {"atom": "O81", "bonds_angstrom": {"La14": 2.235, "La10": 2.402, "La33": 2.486, "La8": 2.97}, "bond_angles_degrees": [78.3, 89.6, 102.4, 105.8, 131.7, 157.1], "iao_charge": -0.71, "iao_charge_in_the_clean_stack": -0.73}, {"atom": "La28", "bonds_angstrom": {"O134": 2.357, "O55": 2.416, "O131": 2.419, "O41": 2.446, "O184": 2.466, "O85": 2.84}, "iao_charge": 1.13, "iao_charge_in_the_clean_stack": 1.09}], "new_bonds_angstrom": {"La2–H196": 2.24, "La8–O81": 2.97, "La13–O76": 2.72, "La13–O176": 2.85, "La14–H196": 2.36, "La23–H196": 2.32, "La28–O41": 2.45, "La33–H196": 2.41}, "broken_bonds_angstrom": {"La13–O41": 3.8, "La14–O76": 3.53, "La23–O81": 3.63, "La28–O177": 3.31, "La33–O41": 4.4}, "largest_move_of_a_host_atom_angstrom": {"within 5 Å": 1.46, "beyond": 0.51}, "localised_orbitals": [{"eV": 0.02, "spin": "both", "filling": 1.0, "share_on_the_near_atoms": 0.77, "largest_shares": {"H196": 0.25, "O81": 0.21, "O73": 0.06, "O193": 0.05}}], "included_correction_for_periodic_images_eV": -0.03, "near_atoms_angstrom": {"O137": [-0.86, -0.5, 0.96], "O53": [1.66, -0.61, -1.26], "La6": [-0.13, -2.22, -0.72], "O191": [-1.29, 0.59, -2.2], "O189": [-0.46, 2.68, -0.76], "La22": [-0.3, 2.29, 1.71], "La16": [0.93, -1.2, 2.59], "Si122": [-1.59, 2.14, -1.74], "La29": [-3.13, 0.25, 0.77], "O76": [1.37, -2.82, 0.99], "Si112": [2.01, 0.04, -2.68], "O195": [1.05, 1.08, 3.26], "O57": [1.54, 1.53, -2.88], "La30": [1.9, 3.06, -1.15], "O170": [-3.03, 2.18, -1.03], "La32": [3.38, -1.99, -0.18], "O58": [-2.5, 1.6, 2.64], "O39": [-1.57, -3.73, 0.57], "La10": [3.7, 1.72, 1.78], "O128": [-1.74, 4.41, 1.32], "O55": [0.07, -3.23, 3.83], "O132": [0.0, 3.97, 3.41], "La2": [-3.64, -3.38, 1.65], "La13": [0.02, -4.88, 2.14], "O176": [0.73, 5.49, -0.55], "La33": [-4.03, 3.67, 1.82], "La8": [2.14, 3.68, 4.1], "O139": [4.96, -2.97, 1.32], "O41": [-3.09, -3.54, 3.86], "O134": [-1.45, -0.91, 5.92], "O51": [3.37, -5.21, -0.65], "O81": [4.57, 3.87, 2.4], "O66": [2.12, -5.22, 3.15], "La14": [3.97, -5.06, 1.81], "La28": [-1.49, -3.26, 5.68], "O73": [-3.72, 4.08, 4.01], "O79": [4.44, -3.8, 4.05], "H196": [-4.77, -5.13, 2.47], "O131": [0.59, -3.59, 6.88], "O184": [-1.65, 5.31, 6.04], "La23": [-4.7, -5.02, 4.79], "O85": [-4.05, -3.82, 6.77], "O146": [-5.27, 4.21, 6.7]}}, "higher_forms_without_the_electronic_search": {"r²SCAN": [{"eV_higher": 0.03, "net_spin_moment_mu_B": 0, "new_bonds_angstrom": {"La2–H196": 2.24, "La8–O81": 2.86, "La13–O76": 2.72, "La13–O176": 2.86, "La14–H196": 2.36, "La23–H196": 2.32, "La28–O41": 2.48, "La33–H196": 2.42}, "broken_bonds_angstrom": {"La13–O41": 3.78, "La14–O76": 3.52, "La20–O73": 3.62, "La23–O81": 3.61, "La28–O177": 3.22, "La33–O41": 4.42}}, {"eV_higher": 0.54, "net_spin_moment_mu_B": 0, "new_bonds_angstrom": {"La8–O81": 2.51, "La10–H196": 2.42, "La18–O195": 2.8, "La29–H196": 2.42, "La32–O86": 2.66, "La32–H196": 2.57, "La35–H196": 2.5}, "broken_bonds_angstrom": {"La8–O168": 3.58, "La8–O195": 4.06, "La32–O188": 3.32}}, {"eV_higher": 0.63, "net_spin_moment_mu_B": 0, "new_bonds_angstrom": {"La2–H196": 2.29, "La8–O81": 2.49, "La9–H196": 2.28, "La14–O193": 2.61, "La17–O89": 2.66, "La26–H196": 2.4, "La35–O178": 2.85}, "broken_bonds_angstrom": {"La8–O178": 3.37, "La24–O62": 3.22, "La26–O193": 3.79}}, {"eV_higher": 1.69, "net_spin_moment_mu_B": 0, "new_bonds_angstrom": {"La8–O81": 2.52, "La13–O76": 2.65, "La13–O176": 2.75, "La14–O41": 2.65, "La14–H196": 2.25, "La17–O89": 2.78, "La32–H196": 2.39, "La35–O178": 2.85, "Si108–H196": 1.73}, "broken_bonds_angstrom": {"La8–O168": 3.23, "La8–O178": 3.15, "La13–O41": 4.48, "La14–O76": 4.0, "La19–O177": 3.17, "La20–O73": 3.45, "La24–O62": 3.27}}, {"eV_higher": 2.7, "net_spin_moment_mu_B": 0, "new_bonds_angstrom": {"La8–O81": 2.66, "La32–O86": 2.68, "La32–H196": 2.49, "O139–H196": 0.99}, "broken_bonds_angstrom": {"La8–O168": 3.19, "La33–O58": 3.3}}]}}], "charges_tried_and_not_held": {"r²SCAN": {"−2": "an electron lay in the stack's own empty states, wholly or in part"}}, "agreement_of_the_functionals": {"formation_energies_of_one_sign": "3 of 3"}, "run_times": ["r²SCAN relaxation in our DFT code, 25 runs (195 to 196 atoms): 94 to 780 s each on 16 vCPUs (AMD EPYC, Intel Xeon, Intel Xeon Platinum 8488C).", "search of the defect's forms with the learned potential PET-MAD, 2 runs (196 atoms): 272 to 336 s each on 16 vCPUs (AMD EPYC).", "r²SCAN single point with a search for lower states in our DFT code, 4 runs (195 to 196 atoms): 114 to 414 s each on 16 vCPUs (AMD EPYC, Intel Xeon).", "r²SCAN rough single points on the proposed forms in our DFT code, 3 runs (196 atoms): 134 to 151 s each on 16 vCPUs (AMD EPYC, Intel Xeon 6975P-C).", "relaxations with a learned potential, and not DFT, 6 runs (196 atoms): 7 to 12 s each on one shared H100.", "HSE06 relaxation in our DFT code, 6 runs (195 to 196 atoms): 377 to 4,427 s each on 16 vCPUs (AMD EPYC, Intel Xeon).", "HSE06 single point with a search for lower states in our DFT code (195 atoms): 28 s on one H200.", "HSE06 single point with a search for lower states in our DFT code, 5 runs (196 atoms): 566 to 1,346 s each on 32 vCPUs (AMD EPYC, Intel Xeon).", "HISS single point with a search for lower states in our DFT code, 3 runs (196 atoms): 441 to 965 s each on 32 vCPUs (AMD EPYC, Intel Xeon).", "HISS single point with a search for lower states in our DFT code (195 atoms): 43 s on one H200.", "TASK single point with a search for lower states in our DFT code, 4 runs (195 to 196 atoms): 116 to 255 s each on 16 vCPUs (AMD EPYC, Intel Xeon).", "HSE06 relaxation in our DFT code, 4 runs (390 to 391 atoms): 36 to 100 s each on one H100."]}